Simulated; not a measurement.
{"formula": "Na2NiIrO4", "space_group": "P2/m", "property": "magnetic ordering temperature, exchange couplings and magnons", "method": {"name": "r²SCAN linear response, with a classical Monte Carlo", "program": "The DFT code and UppASD 6.0.2"}, "notes": ["These values belong to the calculated collinear order, which may well not be the real one, and another order would have others.", "The spins are turned slightly, with all the electrons free to relax, and the energy is mapped on E = −Σ J e·e over pairs of unit vectors, so a positive J favours parallel spins.", "The response leaves out the U with which the crystal was relaxed.", "The model leaves out anisotropy, which can hold a collinear order against a small gain.", "The Curie–Weiss temperature is much rougher than an ordering temperature, and can have the wrong sign where couplings compete.", "A coupling's neighbours are the number of such pairs that an atom of its first site has, on average.", "The values leave out spin–orbit coupling.", "The remaining notes are on the crystal's structure and ground state.", "The magnetic orders were compared without spin–orbit coupling, which is strong on Ir, and can change which is lowest.", "r²SCAN+U can choose the wrong magnetic order, or give one to a crystal that really has none."], "caution": "Some of these results are doubtful; see the notes after them.", "values": {"neel_temperature_K": null, "mean_field_temperature_K": null, "curie_weiss_temperature_K": -24, "model_keeps_the_order": false, "magnon_bandwidth_meV": null, "mean_spins_with_what_they_induce_μB": {"Ni": 1.85, "Ir": 0.74}, "chief_couplings": [{"pair": "Ni–Ir", "distance_Å": 3.09, "neighbours": 2, "spins": "opposed", "J_meV": -14.0}, {"pair": "Ni–Ir", "distance_Å": 3.09, "neighbours": 2, "spins": "parallel", "J_meV": 3.4}, {"pair": "Ni–Ir", "distance_Å": 5.39, "neighbours": 2, "spins": "parallel", "J_meV": 0.9}, {"pair": "Ni–Ir", "distance_Å": 5.39, "neighbours": 2, "spins": "opposed", "J_meV": -0.3}, {"pair": "Ni–Ni", "distance_Å": 3.12, "neighbours": 2, "spins": "opposed", "J_meV": 3.6}, {"pair": "Ir–Ir", "distance_Å": 3.12, "neighbours": 2, "spins": "opposed", "J_meV": 1.7}, {"pair": "Ir–Ir", "distance_Å": 5.32, "neighbours": 2, "spins": "opposed", "J_meV": 1.0}, {"pair": "Ir–Ir", "distance_Å": 6.17, "neighbours": 2, "spins": "parallel", "J_meV": 1.9}, {"pair": "Ir–Ir", "distance_Å": 6.17, "neighbours": 2, "spins": "parallel", "J_meV": 0.1}, {"pair": "Ir–Ir", "distance_Å": 6.24, "neighbours": 2, "spins": "parallel", "J_meV": -1.0}, {"pair": "Ir–Ir", "distance_Å": 6.24, "neighbours": 2, "spins": "opposed", "J_meV": 0.0}]}, "structure": {"cell": {"a": 5.324, "b": 3.122, "c": 5.458, "beta": 109.41}, "sites": [["Na", "1a", 0, 0, 0], ["Na", "1e", 0.5, 0.5, 0], ["Ni", "1f", 0, 0.5, 0.5], ["Ir", "1g", 0.5, 0, 0.5], ["O", "2m", 0.2423, 0, 0.6981], ["O", "2n", 0.276, 0.5, 0.2977]], "relaxed_in": "r²SCAN+U (U = 2.4 eV on Ni)", "starting_structure": "a calculated one, made by putting other elements into a structure from the Materials Project or the Crystallography Open Database and relaxing it with the learned potential PET-OMat"}, "ground_state": {"method": "r²SCAN+U", "program": "dft", "energy_above_hull_meV_per_atom": 3, "magnetic_order": "antiferromagnetic"}, "notes_on_the_results": {"notes": ["In this calculation it is an insulator, with a gap of 0.28 eV. That is judged on a k-mesh, between whose points so narrow a gap may close.", "All of one atom's couplings add up to: Ni +33.3, Ir +34.4 meV. In such a sum each counts as positive where it favours this order. The model fades them out between 7 and 14 Å, and each sum is of the faded ones, though the chief couplings are given whole. Pairs that the crystal's symmetry relates have different couplings in this order, which no Heisenberg model on a rigid lattice would give. The couplings are therefore averaged for all but the magnons, and then add up to: Ni −5.20, Ir −4.18 meV. In the model, parallel spins lie 4.4 meV per spin above this order, with the structure held.", "Cooled in UppASD, the model ends in another collinear order, 17 meV per spin below this order. In that state the Ni–Ir pairs at 3.09 Å that are parallel in this order have a mean cosine of −1.00, and the Ni–Ni pairs at 3.12 Å that are opposed in this order have a mean cosine of +1.00.", "In a classical Monte Carlo (UppASD) the cooled state orders at 69 K, against 113 K in mean field. Since that state isn't the collinear order that was calculated, neither of its temperatures is given as a value. Couplings from small turns may not hold so far from the calculated order, so they suggest only that turning some spins would lower it.", "The response is on a k-mesh of 90 points, with a smearing of 0.05 eV.", "With the same couplings, quantum spins that all had one S would have mean-field and Curie–Weiss temperatures (S + 1)/S times as large as these classical ones. But the model's moments differ in size, and if the real spins do too, no such factor holds.", "For Cr, Mn, Fe and Ni, r²SCAN's couplings are usually too strong (judging by Alaei et al., arXiv:2504.15764). Classical spins order too low, which partly hides that in the temperature.", "The remaining notes are on the crystal's structure and ground state.", "The gap with spin–orbit coupling isn't given, since it didn't pass our checks.", "In its magnetic order, a distortion shifts atoms by up to 0.05 Å, which is averaged out in the structure that is given.", "The crystal has moments on Ir, which has no U, and in our tests on such compounds so narrow a gap in r²SCAN+U was typically a seventh of HSE06's."]}, "run_times": {"this_property": ["r²SCAN single point (32 atoms, 63 k-points, spin-polarised, light settings): 23 s on 16 vCPUs (Intel Xeon).", "r²SCAN single point with exchange couplings (32 atoms, 90 k-points, spin-polarised): 5.7 min on 16 vCPUs (Intel Xeon).", "UppASD, classical Heisenberg Monte Carlo temperature scan with the model's ground state and spin waves (8 spins and 1,112 couplings per cell, supercells of some thousands of spins): 8.2 min on 2 vCPUs (AMD EPYC).", "Together these used 1.9 vCPU-hours."]}}